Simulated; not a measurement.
{"formula": "CuGa2AsSe2", "space_group": "I-4m2", "property": "band gap under pressure", "method": {"name": "r²SCAN, from cells of slightly less and more volume with the shape and atoms relaxed, at 0 K", "program": "dft", "known_error": "In our tests of r²SCAN on nine mostly stiff crystals without moments, the gap's dE/d ln V was on average 1.0 eV from the measured one and its dE/dP 7 meV per GPa, though a soft crystal's error per GPa can be many times that."}, "notes": ["The remaining notes are on the crystal's structure and ground state.", "r²SCAN puts Cu's and Ag's filled d levels too high, so such a compound's gap is typically 0.6 to 1.1 eV too narrow, and can close."], "values": {"gap_slope_with_pressure_meV_per_GPa": 61.6, "gap_slope_with_log_volume_eV": -4.32, "least_direct_gap_slope_with_log_volume_eV": -4.32, "hydrostatic_bulk_modulus_GPa": 70.1}, "structure": {"cell": {"a": 3.963, "c": 16.922}, "sites": [["Cu", "2a", 0, 0, 0], ["Ga", "4e", 0, 0, 0.3338], ["As", "2c", 0, 0.5, 0.25], ["Se", "4f", 0, 0.5, 0.5803]], "relaxed_in": "r²SCAN", "starting_structure": "a calculated one, made by putting other elements into a structure from the Materials Project or the Crystallography Open Database and relaxing it with the learned potential PET-OMat"}, "ground_state": {"method": "r²SCAN", "program": "dft", "energy_above_hull_meV_per_atom": 12, "band_gap_eV": 0.19, "magnetic_order": "none"}, "notes_on_the_results": {"notes": ["With 1% less and more volume (steps of 0.01 in ln V), and the shape and atoms relaxed, the pressure changes by +0.72 and −0.68 GPa, which is a bulk modulus of 70.1 GPa. Each 1% of volume changes a by 0.33% and c by 0.33%.", "The r²SCAN gap changes by +43 meV when squeezed and by −43 meV when stretched, so dE/d ln V is −4.32 eV and dE/dP is 61.6 meV per GPa.", "The gap stays direct, so the least direct gap has nearly the same slope."]}, "run_times": {"this_property": ["r²SCAN relaxation in a fixed cell, 5 runs (6 atoms, 400 k-points): from 14 s (1 step) to 37 s (3 steps) on 4 vCPUs (AMD EPYC), summing to 1.9 min.", "r²SCAN single point with band energies, 3 runs (6 atoms, 243 k-points): from 14 s (bands at 87 k-points) to 17 s (bands at 127 k-points) on 4 vCPUs (AMD EPYC), summing to 45 s.", "Together these used 11 vCPU-minutes."]}}